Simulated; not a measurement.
{"formula": "LaMg2NbN4", "space_group": "Pmn2_1", "property": "point defect", "of": {"defect": "Mg on La's site"}, "method": {"name": "r²SCAN supercell at one k-point, searched from several starting structures in PBEsol, corrected for its size, and set against HSE06's band edges", "program": "VASP 6.6.1, with our DFT code for the band edges and the permittivity, and pydefect 0.10.1 for the correction", "known_error": "This sort of defect wasn't checked systematically, but donors' levels deeper than 0.1 eV were 0.4 eV from measured ones on average, and anion vacancies' 0.6 eV, and localised holes were up to 0.8 eV too deep; formation energies were 0.5 eV off for Schottky and Frenkel pairs, nearly all in halides, and a like calculation of neutral oxygen vacancies was 0.8 eV off."}, "notes": ["Charges from +1 to −1 were calculated, in a supercell of 64 atoms whose images lie 10.9 Å apart. There, at one mean-value k-point, away from Γ, VASP relaxed ten defect structures with PBEsol, and then, with r²SCAN, the best at each charge that the defect held. A relaxation stops, often at its first step in the second functional, once it is predicted to gain under 4 meV more in the first or 8 meV in the second, and that gain is counted. One that runs out of steps may have up to 50 meV left. The size correction (after Kumagai and Oba) uses a static permittivity of 11.6 to 15.5 by axis.", "The remaining notes are on the crystal's structure and ground state.", "The gap in r²SCAN is typically 20 to 30% too narrow, by our tests."], "caution": "Some of these results are doubtful; see the notes after them.", "values": {"host_band_gap_eV": 3.5, "stable_charges": [0, -1], "further_charges_may_be_stable": true, "transition_levels": [{"charges": "0/-1", "above_valence_band_eV": 0.35, "below_conduction_band_eV": 3.15, "kind": "hole localised at the defect"}], "formation_energy_with_fermi_level_at_valence_band_top_eV": {"0": 2.46, "-1": 2.81}, "formation_energy_with_fermi_level_in_mid_gap_eV": 1.06, "growth_for_these_energies": {"favours_the_defect": "most", "chemical_potentials_from_elements_at_0_K_eV": {"Mg": -0.85, "La": -2.03}, "in_equilibrium_with": ["the phases into which the crystal would decompose, in its place", "N₂ gas at 1000 K and 1 bar", "solid LaN from our own calculations", "solid Mg₃N₂ from the Materials Project"]}, "opposite_growth": {"chemical_potentials_from_elements_at_0_K_eV": {"Mg": -0.2, "La": -1.06}, "in_equilibrium_with": ["the phases into which the crystal would decompose, in its place", "solid LaN from our own calculations", "solid Mg₂NbN₃ from the Materials Project", "solid MgNb₂N₃ from our own calculations"], "adds_to_formation_energy_eV": 0.32}, "unpaired_electrons": {"0": 1, "-1": 0}}, "structure": {"cell": {"a": 7.4, "b": 5.938, "c": 5.465}, "sites": [["La", "2a", 0, 0.1776, 0], ["Mg", "4b", 0.2493, 0.3316, 0.4846], ["Nb", "2a", 0, 0.8056, 0.4797], ["N", "2a", 0, 0.1352, 0.5322], ["N", "2a", 0, 0.786, 0.1245], ["N", "4b", 0.2162, 0.6608, 0.6055]], "relaxed_in": "r²SCAN", "starting_structure": "a calculated one from the Alexandria database"}, "ground_state": {"method": "r²SCAN", "program": "our DFT code", "energy_above_hull_meV_per_atom": 10, "magnetic_order": "none"}, "notes_on_the_results": {"notes": ["Aligned by the mean electrostatic potential, HSE06's valence-band top lies 0.52 eV below r²SCAN's, and its conduction-band bottom 0.13 eV above r²SCAN's, whose gap is 2.85 eV with the supercell's settings. Unless it is said below, a deep level stays put while those edges move, so its depth changes by that edge's shift.", "At the level (0/−1) the hole is localised on and around one N (one with 1 La, 2 Mg and 1 Nb neighbours). Its energy is taken from the orbital that it empties, in the distorted cell with that orbital filled, since r²SCAN would spread it out, and moves with the valence-band top from r²SCAN to HSE06. In our tests holes that spread this far over their neighbours came out 0.2 to 0.3 eV too deep in a cell of the usual size. It isn't known whether the defect can turn positive, since no starting structure put a second hole into the first one's distortion.", "At a charge of −1, it has 4 N at 2.17 to 2.35 Å, where La had 4 N at 2.38 to 2.57 Å. At a charge of 0 the defect has the localised hole. 38% of its orbital is on one N, with 19% on another N and 7% on one La nearby. The first N's bond to Nb, of 1.97 Å, lengthens by 0.03 Å, its 2 bonds to Mg, of 2.14 Å, lengthen by 0.04 Å, and its bond to La, of 2.43 Å, lengthens by 0.07 Å.", "These energies put the crystal 10 meV per atom above its competing phases of other formulas, which is within the functional's error, so it is taken as level with them, which narrows the chemical potentials' range or fixes them.", "The following capture's numbers are only for information, and aren't settled, since the carrier is loosely trapped, and in GaN such a one's emission came out 0.8 eV too low. At a charge of 0 the defect can capture an electron from the conduction-band bottom, which frees 3.15 eV. The atoms then move, by 1.1 amu^½ Å in mass-weighted distance, and give 0.38 eV to phonons, so the emission peaks at 2.78 eV. Of that relaxation, 0.18 eV is the correction for the cell's size, mostly for the ions' polarisation beyond it. The motion and its forces are only those within the cell. By the forces that set off that motion, the phonons' mean energy is 63 meV, and so the Huang–Rhys factor is 5.9. That makes the band 0.36 eV wide at half its height in the cold, and 0.40 eV at 300 K. The two states' parabolas cross 5.1 eV up, which is the classical barrier to capture without light. Any error in HSE06's gap passes into these energies.", "Much of the conduction-band bottom lies on La, whose 4f levels r²SCAN misplaces, so the defect's levels are less sure than usual.", "With the Fermi level at the valence-band top, the formation energy is 3.57 eV at a charge of +1. By these runs that charge is never stable, and in a larger cell the defect may not keep it.", "N₂ is taken as no richer than at 1000 K and 1 bar, and all else is at 0 K. With the Fermi level less than 0.69 eV below the conduction-band bottom its energy is below zero, so it would form until it had pushed the Fermi level back.", "Only the nearest neighbours are listed, so longer bonds may be left out. HSE06 often makes so wide a gap too narrow, by a few tenths of an eV or, in the widest, by over 2 eV, so levels may lie further from one edge or both than is given, and one just inside the true gap may be missed. The edges' error also passes into the formation energies of charged states, and of those with a shallow or localised carrier."]}, "run_times": {"this_property": ["Our DFT code, r²SCAN single point (16 atoms, 36 k-points): 10 s on 4 vCPUs (AMD EPYC).", "Our DFT code, HSE06 single point with band energies (16 atoms, 54 k-points, bands at 2 k-points): 1.7 min on 16 vCPUs (Intel Xeon).", "Our DFT code, r²SCAN single point with band energies (16 atoms, 72 k-points, bands at 4 k-points): 28 s on 4 vCPUs (Intel Xeon).", "Our DFT code, r²SCAN DFPT Γ-point phonons, permittivity and Born charges with their ground state (16 atoms, 36 k-points, further k-points of its own for the field's response): 41 s on 16 vCPUs (Intel Xeon).", "pydefect, finite-size charge corrections, 17 runs: 2 to 3 s each on 4 vCPUs (Intel Xeon), summing to 43 s.", "Its runs, timed or not, include those on the perfect crystal, and any on an element, but not those behind its hull of competing phases."]}}